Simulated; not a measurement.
{"formula": "PuAu2Zn3", "space_group": "P6/mmm", "property": "Bader charges", "method": {"name": "r²SCAN, with Bader's analysis of the density", "program": "our DFT code", "known_error": "In our tests on over 100 crystals, our DFT code's and VASP's mean charges of an element differed by 0.01 e in the median, and by about 0.3 e at most, in perchlorates, where our DFT code's match a calculation with all the electrons."}, "notes": ["A Bader charge is not an oxidation state: in a salt it's usually smaller, and in an alloy it also counts how the atoms share the space.", "Our own script averages the atoms' charges, and gives any maximum of the density on a bond between two like atoms of a non-metal or metalloid to those atoms.", "Electrons between the atoms, as in an electride, count as an atom's unless the density has a maximum there.", "The values leave out spin–orbit coupling.", "The remaining notes are on the crystal's structure and ground state.", "A partly filled 5f shell has several states in r²SCAN, and a calculation can end in one that is up to 0.1 eV per atom above the lowest, with another gap and another ranking of the magnetic orders. In our tests, r²SCAN's volumes for metals with moments on plutonium ran from 6% too small to 10% too large.", "The ground state's moments on plutonium are the spins alone, without the orbital moments that spin–orbit coupling brings. The real moments on plutonium, and their order, may be quite different, and in many such metals they vanish.", "DFT can miss strong correlation in the 5f bands of plutonium, so the real states at the Fermi level may be quite different.", "r²SCAN can give a metal moments that are too large, or that the real one lacks, and can choose the wrong order."], "caution": "The crystal's structure or ground state is in some doubt; see the notes after the results.", "structure": {"cell": {"a": 5.413, "c": 4.385}, "sites": [["Pu", "1a", 0, 0, 0], ["Au", "2c", "1/3", "2/3", 0], ["Zn", "3g", 0.5, 0, 0.5]], "relaxed_in": "r²SCAN", "starting_structure": "a calculated one from the Alexandria database"}, "values": {"mean_charges_e": {"Pu": 1.42, "Au": -0.92, "Zn": 0.14}, "mean_basin_volumes_Å3": {"Pu": 22.5, "Au": 21.6, "Zn": 15.2}}, "ground_state": {"method": "r²SCAN", "program": "our DFT code", "energy_above_hull_meV_per_atom": 0, "magnetic_order": "ferromagnetic", "kind_of_order_is_decided_in_this_method": false}, "notes_on_the_results": {"notes": ["The remaining notes are on the crystal's structure and ground state.", "The magnetic order is undecided, since the lowest states are too close to rank with confidence.", "Spin–orbit coupling takes the ground state's density of states at the Fermi level from 1.04 to 0.77 per eV per atom. So large a change may come from a sharp peak, and is then unreliable."]}, "run_times": {"this_property": ["Our DFT code, r²SCAN single point with Bader charges (6 atoms, 1,200 k-points, spin-polarised): 86 s on 4 vCPUs (Intel Xeon)."]}}